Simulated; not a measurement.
{"formula": "MgCd7O8", "space_group": "P3m1", "property": "point defect", "of": {"defect": "O vacancy", "site": ["O", "1b", "1/3", "2/3", 0.8873]}, "method": {"name": "HSE06 supercell at one k-point, with the atoms held where r²SCAN left them after a search in PBEsol, and corrected for its size", "program": "VASP 6.6.1, with our DFT code for the band gap and the permittivities, and pydefect 0.10.1 for the correction", "known_error": "Seven anion vacancies' levels were 0.5 eV from measured ones on average."}, "notes": ["The remaining notes are on the crystal's structure and ground state.", "The gap of an oxide of Zn, Cd, In or tetravalent Sn in r²SCAN is often half the real one."], "caution": "Some of these results are doubtful; see the notes after them.", "values": {"host_band_gap_eV": 1.46, "stable_charges": [2, 0], "further_charges_may_be_stable": true, "transition_levels": [{"charges": "+2/0", "above_valence_band_eV": 1.1, "below_conduction_band_eV": 0.36}]}, "structure": {"cell": {"a": 7.184, "c": 5.597}, "sites": [["Mg", "1a", 0, 0, 0], ["Cd", "1b", "1/3", "2/3", 0.4919], ["Cd", "3d", 0.5026, 0.4974, 0.9916], ["Cd", "3d", 0.8376, 0.1624, 0.498], ["O", "1a", 0, 0, 0.3512], ["O", "1b", "1/3", "2/3", 0.8873], ["O", "3d", 0.5019, 0.4981, 0.3877], ["O", "3d", 0.8464, 0.1536, 0.8947]], "relaxed_in": "r²SCAN", "starting_structure": "a calculated one, made by putting other elements into a structure from the Materials Project or the Crystallography Open Database and relaxing it with the learned potential PET-OMat"}, "ground_state": {"method": "r²SCAN", "program": "our DFT code", "energy_above_hull_meV_per_atom": 89, "magnetic_order": "none"}, "notes_on_the_results": {"notes": ["Charges from +2 to 0 were calculated, in a supercell of 96 atoms whose images lie 11.2 Å apart. There, at one mean-value k-point, away from Γ, VASP relaxed nine defect structures with PBEsol, and then, with r²SCAN, the best at each charge that the defect held. A relaxation stops, often at its first step in the second functional, once it is predicted to gain under 4 meV more in the first or 8 meV in the second, and that gain is counted. One that runs out of steps may have up to 50 meV left. The size correction (after Kumagai and Oba) uses a static permittivity of 9.7 to 11.0 by axis, from our DFT code's perturbation theory with r²SCAN. That functional gives this crystal a direct gap of only 0.51 eV, so the permittivity is a rough one, from a coarse k-mesh that avoids the points of high symmetry. Of three sites it is on the one that is lowest at a charge of +2, by 0.45 and 0.55 eV in PBEsol. Its other charges were started only there, and on another site its levels may differ. Of the four sites that O has, only three were calculated.", "VASP then ran HSE06 on three of the defect's structures and on the perfect cell, with the atoms held. Those are the states that were stable in r²SCAN or might become so, and the hybrid hasn't tested any other charge. The valence-band top is the perfect cell's highest level, moved by r²SCAN's step from its k-point to the true top, and the gap of 1.5 eV is HSE06's by our DFT code.", "As the Fermi level rises through the gap, the defect's charge goes from +2 to 0. (+2/0) lies 1.10 eV above the valence-band top and 0.36 eV below the conduction-band bottom. It takes more than one electron at once (negative U), and there the charge +1 lies 0.18 eV higher. No negative state was found to be stable in the gap.", "Counting from the valence-band top, the study from r²SCAN's energies, in the same gap, has (+2/0) at 1.05 eV.", "At a charge of +2, its 4 nearest Cd (at first 2.19 to 2.21 Å away) move about 0.35 Å outwards. At a charge of 0, its 4 nearest Cd (at first 2.19 to 2.21 Å away) move about 0.3 Å inwards.", "No run was made at a negative charge, since the search stops where PBEsol shows no level of the defect's own for more electrons, so such a state isn't ruled out."]}, "run_times": {"this_property": ["Our DFT code, r²SCAN single point (16 atoms, 48 k-points): 10 s on 4 vCPUs (Intel Xeon).", "Our DFT code, HSE06 single point (16 atoms, 80 k-points): 66 s on 16 vCPUs (AMD EPYC).", "Our DFT code, r²SCAN single point with band energies (16 atoms, 96 k-points, bands at 4 k-points): 20 s on 4 vCPUs (AMD EPYC).", "Our DFT code, r²SCAN DFPT permittivity and Born charges with their ground state (16 atoms, 36 k-points): 3.5 min on 16 vCPUs (AMD EPYC).", "Our DFT code, r²SCAN DFPT Γ-point phonons with their ground state (16 atoms, 36 k-points): 27 min on 16 vCPUs (AMD EPYC).", "pydefect, finite-size charge corrections, 10 runs: 2 to 3 s each on 4 vCPUs, summing to 24 s.", "Its runs, timed or not, include those on the perfect crystal, and the semilocal search for the defect's structures."]}}